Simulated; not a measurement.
{"formula": "HfZrTiNi3PdAs4", "space_group": "Pm", "property": "band gap", "method": {"name": "HSE06, without phonons or spin–orbit coupling, but for the values that name the coupling", "program": "dft", "known_error": "In our tests HSE06 closed several narrow gaps, of up to 0.3 eV, and an optical one of 0.75 eV. A zero can also be false where the real crystal has a lower symmetry."}, "structure": {"cell": {"a": 6.324, "b": 3.774, "c": 7.366, "beta": 91}, "sites": [["Hf", "1a", 0, 0, 0], ["Zr", "1b", 0.0696, 0.5, 0.3726], ["Ti", "1a", 0.5008, 0, 0.8731], ["Ni", "1a", 0.3855, 0, 0.2482], ["Ni", "1b", 0.177, 0.5, 0.7491], ["Ni", "1b", 0.675, 0.5, 0.1285], ["Pd", "1a", 0.9034, 0, 0.6247], ["As", "1a", 0.315, 0, 0.5697], ["As", "1a", 0.7569, 0, 0.3048], ["As", "1b", 0.3026, 0.5, 0.0589], ["As", "1b", 0.7661, 0.5, 0.814]], "relaxed_in": "r²SCAN", "starting_structure": "a calculated one from the Open Quantum Materials Database"}, "values": {"band_gap_eV": 0.0, "band_gap_with_spin_orbit_eV": 0.0}, "ground_state": {"method": "r²SCAN", "program": "dft", "energy_above_hull_meV_per_atom": 31, "band_gap_eV": 0.0, "band_gap_with_spin_orbit_eV": 0.0, "magnetic_order": "none"}, "notes_on_the_results": {"notes": ["The valence and conduction bands overlap, by at least 0.42 eV.", "When HSE06 is made self-consistent with spin–orbit coupling, any gap is still under 0.05 eV."]}, "run_times": {"this_property": ["HSE06 single point with band energies (11 atoms, 105 k-points, bands at 17 k-points): 1.7 min on 16 vCPUs (Intel Xeon).", "HSE06+SOC single point with band energies (11 atoms, 105 k-points, bands at 4 k-points): 8.6 min on 32 vCPUs (Intel Xeon).", "Together these used 5.0 vCPU-hours."]}}